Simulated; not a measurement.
{"series": "Capture at the levels of S_Si in silicon", "what_changes": "the charge", "about": "These values are gathered from the members' own records, and the series may have further members that aren't given here. A pair of members is compared in the methods that have both. The methods disagree on it if two put it in opposite orders, each by more than any stated margin, and it's otherwise too close to tell if one is within that margin. Signs are counted likewise. A percentage is null where the mean size is within the margin. Agreement between methods doesn't show that they're right.", "quantities": [{"quantity": "the level above the valence band, in eV", "methods_and_checks": ["DFT, in supercells of 120 to 224 sites, with the screened hybrid HSE06, r²SCAN with 1/ε∞ of exact exchange (DD-r²SCAN), the middle-range hybrid HISS and plain r²SCAN. Each has its own band edges and its own curves, along the line between the two charges' minima. A small v is a vacancy. HSE06's levels passed their lab check, missing 55 measured ones, mostly in Si, Ge and GaN, by 0.13 eV on average (10% of the gap), while HISS's and r²SCAN's failed it. HSE06's differences within a host missed by 0.14 eV, nearly their own mean size, its only three in oxides were about 0.4 eV too shallow, and no gate oxide or silicon nitride was checked."], "members": [{"member": "(+2/+1)", "HSE06": 0.53, "DD-r²SCAN": 0.46, "HISS": 0.8, "r²SCAN": 0.21}, {"member": "(+1/0)", "HSE06": 0.9, "DD-r²SCAN": 0.86, "HISS": 1.19, "r²SCAN": 0.58}], "agreement": {"margin": 0.03, "all methods": {"on_each_member's_sign": {"agree": 2, "disagree": 0}, "on_each_pair's_order": {"agree": 1, "disagree": 0}}, "DD-r²SCAN against HSE06": {"on_each_member's_sign": {"agree": 2, "disagree": 0}, "on_each_pair's_order": {"agree": 1, "disagree": 0}, "mean_difference": -0.055, "mean_absolute_difference_as_percent_of_the_mean_size": 7.7, "mean_absolute_difference_in_changes_between_members_as_percent_of_their_mean_size": 8.1}, "HISS against HSE06": {"on_each_member's_sign": {"agree": 2, "disagree": 0}, "on_each_pair's_order": {"agree": 1, "disagree": 0}, "mean_difference": 0.28, "mean_absolute_difference_as_percent_of_the_mean_size": 39.2, "mean_absolute_difference_in_changes_between_members_as_percent_of_their_mean_size": 5.4}, "r²SCAN against HSE06": {"on_each_member's_sign": {"agree": 2, "disagree": 0}, "on_each_pair's_order": {"agree": 1, "disagree": 0}, "mean_difference": -0.32, "mean_absolute_difference_as_percent_of_the_mean_size": 44.8, "mean_absolute_difference_in_changes_between_members_as_percent_of_their_mean_size": 0.0}}}, {"quantity": "the mean of the two charges' relaxation energies, in eV", "methods_and_checks": ["DFT, in supercells of 120 to 224 sites, with the screened hybrid HSE06, r²SCAN with 1/ε∞ of exact exchange (DD-r²SCAN), the middle-range hybrid HISS and plain r²SCAN. Each has its own band edges and its own curves, along the line between the two charges' minima. A small v is a vacancy. These missed their lab check: 20 in HSE06, mostly in GaN, were too large by 0.17 eV on average (53% of their mean), as an offset and not a factor, though changes within a host were good to 28%."], "members": [{"member": "(+2/+1)", "HSE06": 0.03, "DD-r²SCAN": 0.03, "HISS": 0.03, "r²SCAN": 0.03}, {"member": "(+1/0)", "HSE06": 0.02, "DD-r²SCAN": 0.02, "HISS": 0.02, "r²SCAN": 0.02}], "agreement": {"margin": 0.03, "all methods": {"on_each_member's_sign": {"agree": 0, "disagree": 0, "too_close_to_tell": 2}, "on_each_pair's_order": {"agree": 0, "disagree": 0, "too_close_to_tell": 1}}, "DD-r²SCAN against HSE06": {"on_each_member's_sign": {"agree": 0, "disagree": 0, "too_close_to_tell": 2}, "on_each_pair's_order": {"agree": 0, "disagree": 0, "too_close_to_tell": 1}, "mean_difference": 0.0, "mean_absolute_difference_as_percent_of_the_mean_size": null, "mean_absolute_difference_in_changes_between_members_as_percent_of_their_mean_size": null}, "HISS against HSE06": {"on_each_member's_sign": {"agree": 0, "disagree": 0, "too_close_to_tell": 2}, "on_each_pair's_order": {"agree": 0, "disagree": 0, "too_close_to_tell": 1}, "mean_difference": 0.0, "mean_absolute_difference_as_percent_of_the_mean_size": null, "mean_absolute_difference_in_changes_between_members_as_percent_of_their_mean_size": null}, "r²SCAN against HSE06": {"on_each_member's_sign": {"agree": 0, "disagree": 0, "too_close_to_tell": 2}, "on_each_pair's_order": {"agree": 0, "disagree": 0, "too_close_to_tell": 1}, "mean_difference": 0.0, "mean_absolute_difference_as_percent_of_the_mean_size": null, "mean_absolute_difference_in_changes_between_members_as_percent_of_their_mean_size": null}}}]}